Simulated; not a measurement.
{"formula": "BiIrO4", "space_group": "P2_1/c", "property": "a calculation that gave no result", "of": {"calculation": "the phonons' Boltzmann equation", "settings": {"functional": "r2SCAN", "temperature": 300, "grain": 100}}, "method": {"name": "the phonons' Boltzmann equation, for the crystal as relaxed in r²SCAN", "program": "dft"}, "notes": ["The remaining notes are on the crystal's structure and ground state.", "Without a U, r²SCAN can turn an insulating oxide or halide with moments into a metal.", "The magnetic orders were compared without spin–orbit coupling, which is strong on Ir, and can change which is lowest.", "r²SCAN can give a metal moments that are too large, or that the real one lacks, and can choose the wrong order."], "caution": "The crystal's structure or ground state is in some doubt; see the notes after the results.", "structure": {"cell": {"a": 7.541, "b": 5.465, "c": 7.455, "beta": 99.46}, "sites": [["Bi", "4e", 0.1668, 0.2228, 0.3864], ["Ir", "4e", 0.3383, 0.7321, 0.2013], ["O", "4e", 0.1145, 0.5384, 0.1836], ["O", "4e", 0.1897, 0.0113, 0.1268], ["O", "4e", 0.3381, 0.633, 0.9483], ["O", "4e", 0.4367, 0.092, 0.7993]], "relaxed_in": "r²SCAN", "starting_structure": "a calculated one from the Alexandria database"}, "ground_state": {"method": "r²SCAN", "program": "dft", "energy_above_hull_meV_per_atom": 28, "magnetic_order": "antiferromagnetic", "kind_of_order_is_decided_in_this_method": false}, "notes_on_the_results": {"notes": ["The conductivity isn't settled, since in 1 of the first 2 pairs of displaced supercells the electrons settled with other magnetic moments than the crystal's at rest. The supercells have other k-points and another smearing than the ground state, which can change a metal's moments too.", "The remaining notes are on the crystal's structure and ground state.", "The magnetic order is undecided, since the lowest states are too close to rank with confidence.", "Spin–orbit coupling takes the ground state's largest spin moment from 0.40 to 0.19 μB."]}, "run_times": {"this_calculation": ["Drawing of randomly displaced supercells: 3 s on 4 vCPUs (Intel Xeon).", "r²SCAN single point, 4 runs (spin-polarised): from 2.3 min (72 atoms, 3×3×3 k-mesh) to 3.1 min (120 atoms, 12 k-points) on 16 vCPUs (AMD EPYC), summing to 11 min.", "Together these used 3.0 vCPU-hours."]}}